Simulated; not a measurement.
{"formula": "SmPd2Al3", "space_group": "P6/mmm", "property": "sound speeds, the Debye temperature, and rough estimates of the thermal conductivity", "method": {"name": "Christoffel's equation for sound, starting from the crystal as relaxed in PBE+D3", "program": "dft", "run_in": "PBE+D3", "by_quantity": ["Debye temperature, longitudinal speed of sound, transverse speed of sound: PBE+D3, from the elastic constants"], "in_general": "The elastic constants, from strained cells in the ground state's own method, give the speeds and the Debye temperature. Cahill's model gives the conductivity of a glass, and Slack's formula a rough one for the crystal, with no scattering calculated and the anharmonicity guessed from Poisson's ratio. In our test on 51 measured crystals, with r²SCAN's elastic constants, Slack's was typically off by a factor of 2.6, either way. The ground state's own program gives the stresses. Our own scripts fit the elastic constants to them, and apply the published formulas.", "caveats": ["Our PAW files hold the 4f electrons of Sm in the core, as those of a trivalent ion, so its 4f moments and levels are left out unless a method treats that shell by name."]}, "values": {"longitudinal_sound_speed_of_a_polycrystal_in_km/s": 5.48, "shear_sound_speed_of_a_polycrystal_in_km/s": 3.09, "Debye_mean_of_the_sound_speeds_in_km/s": 3.43, "highest_sound_speed_in_any_direction_in_km/s": 5.98, "lowest_sound_speed_in_any_direction_in_km/s": 2.96, "acoustic_impedance_of_a_polycrystal_in_MRayl": 38.5, "Debye_temperature_from_the_elastic_constants_in_K": 394, "least_lattice_thermal_conductivity_at_300_K_by_Cahill's_model_in_W/(m_K)": 0.86, "lattice_thermal_conductivity_at_300_K_by_Slack's_formula_in_W/(m_K)": null}, "structure": {"cell": {"a": 5.373, "c": 4.192}, "sites": [["Sm", "1a", 0, 0, 0], ["Pd", "2c", "1/3", "2/3", 0], ["Al", "3g", 0.5, 0, 0.5]], "relaxed_in": "PBE+D3", "starting_structure": "a measured one from the Crystallography Open Database"}, "notes_on_the_results": {"notes": ["Sound, from the elastic constants by the DFT code's PBE+D3: in a polycrystal 5.48 km/s lengthwise and 3.09 in shear, from a bulk modulus of 122 GPa, a shear modulus of 67.1 GPa and a density of 7.04 g/cm³. Its acoustic impedance is 38.5 MRayl.", "The three waves' speeds in km/s are 5.29, 3.12 and 2.96 along a; 5.98, 3.12 and 3.12 along c. Over all directions they range from 2.96 to 5.98.", "Debye temperature: 394 K, from a mean speed of 3.43 km/s, which is over the single crystal's directions and weights the slowest waves most.", "Cahill's model gives 0.86 W/(m K) at 300 K for the conductivity that its lattice would have as a glass, which is roughly the least that it could have.", "In PBE+D3 it is a metal, whose electrons carry and scatter heat, so Slack's estimate is left out."]}, "run_times": {"this_calculation": ["PBE+D3 relaxation in a fixed cell for the elastic constants, 4 runs (6 atoms, 2,704 k-points): from 4 s (1 step) to 16 s (3 steps) on 16 vCPUs, summing to 40 s."]}}